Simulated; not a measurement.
{"formula": "HfTi3N4", "space_group": "Pm-3m", "property": "pair of antisites", "of": {"defect": "Hf and Ti on each other's sites", "charge": 0}, "method": {"name": "r²SCAN supercell, relaxed in a fixed cell", "program": "dft", "known_error": "It wasn't checked against measurement; in seven tests a larger cell changed it by up to 0.34 eV, and may change it by more where the two atoms aren't neighbours or leave their sites."}, "notes": ["Two nearby atoms of unlike elements, from among Hf and Ti, were exchanged in a supercell of 72 atoms that repeats every 9.7 Å, and all atoms were relaxed in the fixed cell.", "The values leave out spin–orbit coupling."], "caution": "The crystal's structure or ground state is in some doubt; see the notes after the results.", "values": {"energy_to_exchange_two_nearby_atoms_eV": -0.21}, "structure": {"cell": {"a": 4.325}, "sites": [["Hf", "1a", 0, 0, 0], ["Ti", "3c", 0, 0.5, 0.5], ["N", "1b", 0.5, 0.5, 0.5], ["N", "3d", 0.5, 0, 0]], "relaxed_in": "r²SCAN", "starting_structure": "an ordered model of a disordered alloy, made by putting other elements into a structure from the Materials Project or the Crystallography Open Database and relaxing it with the learned potential PET-OMat"}, "ground_state": {"method": "r²SCAN", "program": "dft", "energy_above_hull_meV_per_atom": 37, "magnetic_order": "none"}, "notes_on_the_results": {"notes": ["The pair is Hf–Ti (3.06 Å), whose exchange takes −0.21 eV. Since that is below zero, the crystal is lower with some atoms exchanged than in this order.", "The mean distance to the atoms that were nearest to each site goes from 2.16 to 2.12 Å with Ti on Hf's site (6 N) and from 2.16 to 2.20 Å with Hf on Ti's site (6 N).", "A learned potential (PET-OMat) gave DFT its first guess, and found no other low minimum by pushing the atoms around this pair, leaving aside any in which it goes back.", "The remaining notes are on the crystal's structure and ground state.", "Another structure of this formula, one from Alexandria in space group Cmmm, lies 6 meV per atom below the crystal."]}, "run_times": {"this_property": ["The learned potential PET-OMat, relaxations of a supercell with an antisite pair (72 atoms, 1 defect position): 27 s on 16 vCPUs (AMD EPYC).", "r²SCAN relaxation in a fixed cell, 2 runs (72 atoms, 3×3×3 k-mesh, 4 steps): 64 s to 2.6 min each on 16 vCPUs (AMD EPYC).", "r²SCAN single point, 4 runs: from 27 s (8 atoms, 1,944 k-points) to 6.4 min (72 atoms, 6×6×6 k-mesh) on 16 vCPUs (AMD EPYC), summing to 11 min.", "r²SCAN single point (8 atoms, 243 k-points): 17 s on 4 vCPUs (AMD EPYC).", "Together these used 3.9 vCPU-hours.", "Its runs, timed or not, include those on the perfect crystal."]}}